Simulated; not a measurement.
{"material": "monolayer SnS₂ on 1T-TaSe₂", "family": "contacts to monolayer semiconductors", "design": {"channel": "SnS2", "contact": "1T-TaSe2", "face": null}, "system": "monolayer SnS₂ on 1T-TaSe₂", "channel": "SnS₂", "contact": "1T-TaSe₂", "contact_structure": "1T", "contact_face": "(0001)", "method": "One unstrained sheet on a slab of the contact, relaxed in r²SCAN+rVV10 by our DFT code, with 0.1 eV of Gaussian smearing, from a structure that the learned potential PET-MAD had chosen and relaxed. The Fermi level and the electrostatic potential are from r²SCAN+rVV10 single points in our DFT code. The work of separation is from r²SCAN+rVV10 single points on the whole and its two parts, in our DFT code. The free sheet's HSE06 band edges, from our DFT code, with corrections for spin–orbit coupling and the k-mesh from r²SCAN+rVV10 in VASP 6.6.1 (our patched build), are placed by the electrostatic potential at the sheet's innermost atoms. The values are the cells' weighted mean. The contact's top face has distorted and its underside hasn't, so the change in the vacuum level is counted from that top face, with the sheet removed and the contact's atoms left in place. That face's work function is from a single point on each bare slab, in r²SCAN+rVV10 in our DFT code, and wasn't checked against experiment.", "check_against_measurements": {"summary": "Against published spectra of 18 monolayers on clean conductors (such as those of Bruix et al.), hole barriers were 0.20 eV off (root mean square, and 0.64 at worst), and the change from one channel to another 0.13 eV off, while three monolayer transistors' electron barriers (Xing et al. and Liu et al.) were 0.16 to 0.63 eV under the calculated ones. The change from one contact to another is much less sure: in those spectra it was 0.23 eV off, no better than predicting no change (0.20), and in devices, mostly of thicker flakes that were calculated as one sheet, it was 0.34 eV off against 0.42, a gain that rests on one laboratory's series, with only 5 of 14 large calculated changes measured at half their size or more. One more measured contact gave no result, as its relaxation didn't settle. A later comparison, with one spectrum each of MoSSe, WSSe, PtTe₂, phosphorene, arsenene and PbI₂ (such as that of Sakano et al.), was worse: their hole barriers were 0.38 eV off (0.73 for phosphorene), and a change of channel 0.41 eV, against 0.73 for predicting none. Beyond those, only the dichalcogenides of Mo and W, PtSe₂, InSe and GaSe were compared. The other properties, the metallic compounds and most of the other contacts weren't.", "properties": {"electron barrier": {"bar": "missed, with an error of 0.23 eV in a change of contact in spectra, against 0.20 for predicting no change, though it met the bar in devices and, over all the spectra, for a change of channel", "least_change_taken_as_resolved": "0.45 eV"}, "hole barrier": {"bar": "missed, with an error of 0.23 eV in a change of contact in spectra, against 0.20 for predicting no change, though it met the bar in devices and, over all the spectra, for a change of channel", "least_change_taken_as_resolved": "0.45 eV"}}, "failed": {"a barrier's change between two contacts, against spectra": "an error in a change of 0.23 eV, against a bar of 0.40 and 0.20 for predicting no change, though it beat that against devices"}}, "limits": "This is an ideal, clean and static contact to an undoped sheet, unlike a metal that is evaporated straight onto one. The free sheet's edges are moved rigidly, which leaves out the contact's screening of the gap and the mixing of their states. Barriers read from transistors can be far lower. Only pure Fe, Co and Ni have spin, and no charge density wave is looked for, though a contact's free top layer can relax into one. The sheet can shift one thin slab's work function by up to about 0.3 eV.", "definitions": "The electron barrier is the sheet's conduction edge less the Fermi level, and the hole barrier the Fermi level less its valence edge. The spacing is between the two facing planes of atoms. The work of separation parts the two without letting either relax.", "free_sheet": {"structure": "1T", "lattice_A": [3.655, 3.655], "ionisation_energy_eV": 7.399, "electron_affinity_eV": 4.935}, "values": {"electron_barrier_eV": 0.297, "hole_barrier_eV": 2.167, "work_function_of_slab_underside_eV": 4.818, "work_function_of_bare_top_face_eV": 5.02, "vacuum_level_change_on_adding_sheet_eV": 0.213, "rigid_work_of_separation_J_per_m2": 0.237, "spacing_between_outer_planes_A": 3.398}, "cells": [{"contact_thickness": "2 layers", "contact_strains": [-0.0027, -0.0027], "area_A2": 219.84, "weight": 1, "values": {"electron_barrier_eV": 0.297, "hole_barrier_eV": 2.167, "work_function_of_slab_underside_eV": 4.818, "work_function_of_bare_top_face_eV": 5.02, "vacuum_level_change_on_adding_sheet_eV": 0.213, "rigid_work_of_separation_J_per_m2": 0.237, "spacing_between_outer_planes_A": 3.398}, "largest_force_eV_per_A": 0.04, "structure_from_learned_potential": {"cell_A": [[-1.828, -15.827, 0.0], [12.793, -9.496, 0.0], [0.0, 0.0, 30.082]], "symbols": ["Sn", "S", "S", "Sn", "S", "S", "Sn", "S", "S", "Sn", "S", "S", "Sn", "S", "S", "Sn", "S", "S", "Sn", "S", "S", "Sn", "S", "S", "Sn", "S", "S", "Sn", "S", "S", "Sn", "S", "S", "Sn", "S", "S", "Sn", "S", "S", "Sn", "S", "S", "Sn", "S", "S", "Sn", "S", "S", "Sn", "S", "S", "Sn", "S", "S", "Sn", "S", "S", "Se", "Se", "Se", "Se", "Se", "Se", "Se", "Se", "Se", "Se", "Se", "Se", "Se", "Se", "Se", "Se", "Se", "Se", "Se", "Se", "Se", "Ta", "Ta", "Ta", "Ta", "Ta", "Ta", "Ta", "Ta", "Ta", "Ta", "Ta", "Ta", "Ta", "Ta", "Ta", "Ta", "Ta", "Ta", "Ta", "Ta", "Ta", "Se", "Se", "Se", "Se", "Se", "Se", "Se", "Se", "Se", "Se", "Se", "Se", "Se", "Se", "Se", "Se", "Se", "Se", "Se", "Se", "Se", "Se", "Se", "Se", "Se", "Se", "Se", "Se", "Se", "Se", "Se", "Se", "Se", "Se", "Se", "Se", "Se", "Se", "Se", "Se", "Se", "Se", "Ta", "Ta", "Ta", "Ta", "Ta", "Ta", "Ta", "Ta", "Ta", "Ta", "Ta", "Ta", "Ta", "Ta", "Ta", "Ta", "Ta", "Ta", "Ta", "Ta", "Ta", "Se", "Se", "Se", "Se", "Se", "Se", "Se", "Se", "Se", "Se", "Se", "Se", "Se", "Se", "Se", "Se", "Se", "Se", "Se", "Se", "Se"], "positions_A": [[2.158, -32.009, 21.584], [2.155, -29.899, 23.039], [3.993, -30.962, 20.104], [0.327, -28.849, 21.573], [0.329, -26.74, 23.038], [2.159, -27.792, 20.108], [-1.495, -25.683, 21.583], [-1.496, -23.579, 23.066], [0.323, -24.617, 20.109], [7.64, -35.177, 21.599], [7.635, -33.074, 23.068], [9.474, -34.115, 20.125], [5.807, -32.015, 21.602], [5.8, -29.898, 23.06], [7.634, -30.964, 20.143], [3.988, -28.848, 21.579], [3.981, -26.737, 23.042], [5.823, -27.791, 20.11], [2.157, -25.678, 21.58], [2.156, -23.582, 23.061], [3.983, -24.617, 20.106], [0.328, -22.518, 21.609], [0.333, -20.413, 23.082], [2.164, -21.465, 20.142], [-1.499, -19.35, 21.631], [-1.496, -17.231, 23.078], [0.322, -18.31, 20.142], [9.468, -32.013, 21.618], [9.457, -29.902, 23.082], [11.289, -30.942, 20.143], [7.638, -28.844, 21.61], [7.632, -26.735, 23.066], [9.48, -27.795, 20.139], [5.81, -25.683, 21.586], [5.813, -23.577, 23.056], [7.644, -24.638, 20.123], [3.989, -22.519, 21.603], [3.99, -20.407, 23.07], [5.813, -21.459, 20.121], [2.157, -19.351, 21.619], [2.16, -17.233, 23.066], [3.976, -18.296, 20.129], [0.334, -16.186, 21.606], [0.337, -14.067, 23.054], [2.153, -15.141, 20.104], [-1.497, -13.014, 21.597], [-1.494, -10.907, 23.054], [0.322, -11.968, 20.099], [9.467, -25.682, 21.613], [9.464, -23.565, 23.062], [11.297, -24.621, 20.138], [7.64, -22.517, 21.593], [7.64, -20.408, 23.061], [9.464, -21.46, 20.118], [5.814, -19.351, 21.602], [5.806, -17.237, 23.058], [7.64, -18.298, 20.122], [0.016, -0.094, 16.806], [0.276, -3.468, 16.903], [0.538, -6.87, 16.812], [3.324, -4.928, 16.822], [0.712, -10.41, 16.666], [3.606, -8.354, 16.704], [6.512, -6.424, 16.732], [1.004, -13.964, 16.715], [3.914, -11.903, 16.606], [6.812, -9.87, 16.662], [9.764, -7.993, 16.679], [1.261, -17.367, 16.819], [4.23, -15.441, 16.666], [7.152, -13.402, 16.706], [9.981, -11.487, 16.794], [4.401, -18.925, 16.679], [7.387, -16.883, 16.731], [10.272, -14.859, 16.807], [7.589, -20.357, 16.968], [10.407, -18.295, 16.68], [10.682, -21.899, 16.732], [1.062, -1.825, 15.097], [1.317, -4.97, 15.097], [1.454, -8.492, 15.117], [4.446, -6.365, 15.091], [1.764, -12.21, 15.12], [4.724, -9.904, 15.099], [7.834, -7.861, 15.144], [2.184, -15.766, 15.116], [5.231, -13.621, 15.126], [8.095, -11.457, 15.115], [10.962, -9.873, 15.057], [2.156, -19.013, 15.061], [5.482, -17.322, 15.15], [8.454, -15.118, 15.088], [11.262, -13.107, 15.094], [5.817, -20.51, 15.123], [8.334, -18.741, 15.124], [11.457, -16.314, 15.062], [8.612, -21.814, 15.116], [-1.537, -10.529, 15.143], [-1.144, -14.2, 15.094], [0.18, -15.713, 13.525], [2.212, -3.316, 13.295], [2.495, -6.765, 13.518], [5.429, -4.746, 13.5], [2.725, -10.257, 13.568], [5.678, -8.19, 13.545], [8.564, -6.294, 13.325], [3.072, -13.765, 13.578], [5.941, -11.712, 13.572], [8.832, -9.725, 13.485], [9.77, -23.678, 13.482], [3.356, -17.248, 13.495], [6.259, -15.28, 13.553], [9.098, -13.227, 13.526], [11.97, -11.353, 13.304], [6.468, -18.728, 13.33], [9.375, -16.777, 13.504], [-0.56, -5.213, 13.298], [9.541, -20.188, 13.322], [-0.417, -8.733, 13.487], [-0.175, -12.237, 13.541], [0.0, 0.0, 10.27], [0.261, -3.467, 10.27], [0.522, -6.934, 10.27], [3.394, -4.974, 10.27], [0.783, -10.401, 10.27], [3.655, -8.441, 10.27], [6.527, -6.482, 10.27], [1.044, -13.868, 10.27], [3.916, -11.908, 10.27], [6.788, -9.949, 10.27], [9.66, -7.989, 10.27], [1.305, -17.335, 10.27], [4.177, -15.375, 10.27], [7.049, -13.416, 10.27], [9.921, -11.456, 10.27], [4.438, -18.842, 10.27], [7.31, -16.883, 10.27], [10.182, -14.923, 10.27], [7.572, -20.35, 10.27], [10.443, -18.39, 10.27], [10.704, -21.857, 10.27], [1.131, -1.658, 8.636], [1.392, -5.125, 8.636], [1.654, -8.592, 8.636], [4.526, -6.632, 8.636], [1.915, -12.059, 8.636], [4.787, -10.099, 8.636], [7.658, -8.14, 8.636], [2.176, -15.526, 8.636], [5.048, -13.566, 8.636], [7.92, -11.607, 8.636], [10.792, -9.647, 8.636], [2.437, -18.993, 8.636], [5.309, -17.033, 8.636], [8.181, -15.074, 8.636], [11.053, -13.114, 8.636], [5.57, -20.5, 8.636], [8.442, -18.541, 8.636], [11.314, -16.581, 8.636], [8.703, -22.008, 8.636], [-1.218, -10.552, 8.636], [-0.957, -14.019, 8.636], [0.174, -15.677, 7.0], [2.263, -3.316, 7.0], [2.524, -6.783, 7.0], [5.396, -4.824, 7.0], [2.785, -10.25, 7.0], [5.657, -8.291, 7.0], [8.529, -6.331, 7.0], [3.046, -13.717, 7.0], [5.918, -11.758, 7.0], [8.79, -9.798, 7.0], [9.834, -23.666, 7.0], [3.307, -17.184, 7.0], [6.179, -15.224, 7.0], [9.051, -13.265, 7.0], [11.923, -11.305, 7.0], [6.44, -18.692, 7.0], [9.312, -16.732, 7.0], [-0.609, -5.276, 7.0], [9.573, -20.199, 7.0], [-0.348, -8.743, 7.0], [-0.087, -12.21, 7.0]]}, "structure_after_dft": {"cell_A": [[-1.828, -15.827, 0.0], [12.793, -9.496, 0.0], [0.0, 0.0, 30.082]], "symbols": ["Sn", "S", "S", "Sn", "S", "S", "Sn", "S", "S", "Sn", "S", "S", "Sn", "S", "S", "Sn", "S", "S", "Sn", "S", "S", "Sn", "S", "S", "Sn", "S", "S", "Sn", "S", "S", "Sn", "S", "S", "Sn", "S", "S", "Sn", "S", "S", "Sn", "S", "S", "Sn", "S", "S", "Sn", "S", "S", "Sn", "S", "S", "Sn", "S", "S", "Sn", "S", "S", "Se", "Se", "Se", "Se", "Se", "Se", "Se", "Se", "Se", "Se", "Se", "Se", "Se", "Se", "Se", "Se", "Se", "Se", "Se", "Se", "Se", "Ta", "Ta", "Ta", "Ta", "Ta", "Ta", "Ta", "Ta", "Ta", "Ta", "Ta", "Ta", "Ta", "Ta", "Ta", "Ta", "Ta", "Ta", "Ta", "Ta", "Ta", "Se", "Se", "Se", "Se", "Se", "Se", "Se", "Se", "Se", "Se", "Se", "Se", "Se", "Se", "Se", "Se", "Se", "Se", "Se", "Se", "Se", "Se", "Se", "Se", "Se", "Se", "Se", "Se", "Se", "Se", "Se", "Se", "Se", "Se", "Se", "Se", "Se", "Se", "Se", "Se", "Se", "Se", "Ta", "Ta", "Ta", "Ta", "Ta", "Ta", "Ta", "Ta", "Ta", "Ta", "Ta", "Ta", "Ta", "Ta", "Ta", "Ta", "Ta", "Ta", "Ta", "Ta", "Ta", "Se", "Se", "Se", "Se", "Se", "Se", "Se", "Se", "Se", "Se", "Se", "Se", "Se", "Se", "Se", "Se", "Se", "Se", "Se", "Se", "Se"], "positions_A": [[2.155, -32.007, 21.563], [2.154, -29.898, 23.023], [3.989, -30.956, 20.09], [0.324, -28.847, 21.554], [0.328, -26.738, 23.021], [2.156, -27.791, 20.092], [-1.499, -25.682, 21.562], [-1.494, -23.58, 23.052], [0.318, -24.616, 20.094], [7.636, -35.176, 21.563], [7.635, -33.08, 23.049], [9.474, -34.109, 20.108], [5.807, -32.012, 21.582], [5.797, -29.896, 23.045], [7.634, -30.959, 20.133], [3.984, -28.846, 21.558], [3.978, -26.734, 23.024], [5.821, -27.788, 20.098], [2.154, -25.677, 21.556], [2.156, -23.581, 23.04], [3.98, -24.618, 20.088], [0.326, -22.516, 21.59], [0.337, -20.413, 23.072], [2.158, -21.46, 20.126], [-1.501, -19.348, 21.625], [-1.497, -17.226, 23.072], [0.316, -18.305, 20.138], [9.466, -32.013, 21.605], [9.454, -29.904, 23.075], [11.287, -30.939, 20.14], [7.636, -28.843, 21.596], [7.625, -26.734, 23.056], [9.478, -27.794, 20.14], [5.807, -25.681, 21.565], [5.812, -23.572, 23.033], [7.643, -24.64, 20.109], [3.984, -22.516, 21.578], [3.994, -20.401, 23.046], [5.804, -21.461, 20.096], [2.155, -19.347, 21.601], [2.16, -17.228, 23.052], [3.968, -18.291, 20.109], [0.33, -16.183, 21.59], [0.337, -14.064, 23.04], [2.15, -15.139, 20.092], [-1.501, -13.015, 21.577], [-1.5, -10.904, 23.032], [0.322, -11.967, 20.086], [9.462, -25.68, 21.604], [9.456, -23.56, 23.047], [11.291, -24.621, 20.129], [7.636, -22.513, 21.563], [7.637, -20.404, 23.03], [9.466, -21.463, 20.096], [5.811, -19.349, 21.564], [5.805, -17.24, 23.034], [7.639, -18.286, 20.097], [0.008, -0.124, 16.764], [0.264, -3.471, 16.89], [0.522, -6.854, 16.779], [3.29, -4.92, 16.77], [0.71, -10.42, 16.568], [3.583, -8.34, 16.708], [6.497, -6.433, 16.69], [1.0, -13.986, 16.708], [3.92, -11.906, 16.556], [6.812, -9.873, 16.566], [9.771, -8.003, 16.638], [1.239, -17.379, 16.775], [4.24, -15.43, 16.566], [7.18, -13.402, 16.707], [9.996, -11.495, 16.779], [4.378, -18.93, 16.632], [7.376, -16.879, 16.691], [10.29, -14.86, 16.768], [7.577, -20.353, 17.031], [10.404, -18.294, 16.639], [10.683, -21.916, 16.688], [1.024, -1.875, 15.027], [1.268, -4.931, 15.027], [1.435, -8.463, 15.079], [4.42, -6.363, 15.044], [1.797, -12.329, 15.068], [4.611, -9.856, 15.063], [7.85, -7.854, 15.111], [2.188, -15.781, 15.081], [5.348, -13.522, 15.063], [8.141, -11.478, 15.082], [10.94, -9.908, 15.018], [2.14, -18.997, 15.019], [5.472, -17.338, 15.112], [8.477, -15.114, 15.042], [11.29, -13.105, 15.026], [5.872, -20.505, 15.115], [8.296, -18.798, 15.117], [11.469, -16.327, 15.019], [8.56, -21.754, 15.115], [-1.56, -10.537, 15.113], [-1.133, -14.253, 15.041], [0.166, -15.743, 13.469], [2.212, -3.326, 13.219], [2.481, -6.742, 13.465], [5.439, -4.746, 13.489], [2.704, -10.256, 13.51], [5.67, -8.189, 13.519], [8.554, -6.283, 13.273], [3.096, -13.787, 13.512], [5.96, -11.679, 13.506], [8.834, -9.726, 13.44], [9.751, -23.673, 13.488], [3.354, -17.258, 13.442], [6.266, -15.28, 13.524], [9.115, -13.245, 13.465], [11.958, -11.35, 13.219], [6.477, -18.736, 13.275], [9.364, -16.807, 13.49], [-0.585, -5.228, 13.22], [9.522, -20.207, 13.275], [-0.43, -8.746, 13.441], [-0.175, -12.255, 13.521], [0.0, 0.0, 10.329], [0.261, -3.467, 10.329], [0.522, -6.934, 10.329], [3.394, -4.974, 10.329], [0.783, -10.401, 10.329], [3.655, -8.441, 10.329], [6.527, -6.482, 10.329], [1.044, -13.868, 10.329], [3.916, -11.908, 10.329], [6.788, -9.949, 10.329], [9.66, -7.989, 10.329], [1.305, -17.335, 10.329], [4.177, -15.375, 10.329], [7.049, -13.416, 10.329], [9.921, -11.456, 10.329], [4.438, -18.842, 10.329], [7.31, -16.883, 10.329], [10.182, -14.923, 10.329], [7.572, -20.35, 10.329], [10.443, -18.39, 10.329], [10.704, -21.857, 10.329], [1.131, -1.658, 8.696], [1.392, -5.125, 8.696], [1.654, -8.592, 8.696], [4.526, -6.632, 8.696], [1.915, -12.059, 8.696], [4.787, -10.099, 8.696], [7.658, -8.14, 8.696], [2.176, -15.526, 8.696], [5.048, -13.566, 8.696], [7.92, -11.607, 8.696], [10.792, -9.647, 8.696], [2.437, -18.993, 8.696], [5.309, -17.033, 8.696], [8.181, -15.074, 8.696], [11.053, -13.114, 8.696], [5.57, -20.5, 8.696], [8.442, -18.541, 8.696], [11.314, -16.581, 8.696], [8.703, -22.008, 8.696], [-1.218, -10.552, 8.696], [-0.957, -14.019, 8.696], [0.174, -15.677, 7.054], [2.263, -3.316, 7.054], [2.524, -6.783, 7.054], [5.396, -4.824, 7.054], [2.785, -10.25, 7.054], [5.657, -8.291, 7.054], [8.529, -6.331, 7.054], [3.046, -13.717, 7.054], [5.918, -11.758, 7.054], [8.79, -9.798, 7.054], [9.834, -23.666, 7.054], [3.307, -17.184, 7.054], [6.179, -15.224, 7.054], [9.051, -13.265, 7.054], [11.923, -11.305, 7.054], [6.44, -18.692, 7.054], [9.312, -16.732, 7.054], [-0.609, -5.276, 7.054], [9.573, -20.199, 7.054], [-0.348, -8.743, 7.054], [-0.087, -12.21, 7.054]]}}], "notes_on_the_results": {"notes": ["the contact's top layer has distorted, by up to 0.35 Å, as in a charge density wave that fits this cell or by the sheet's pull, while the slab's bottom was held flat, so the barriers include any change that this makes in the contact", "in the slab's own method the sheet's conduction edge lies at +0.07 eV from the Fermi level, so with 0.1 eV of smearing electrons enter that band and hold the Fermi level there; the electron barrier uses HSE06's edge with its spin–orbit shift, which lies at +0.23 eV from that one"]}, "run_times": ["starting structure from the learned potential PET-MAD (183 atoms): 164 s on 16 vCPUs (AMD EPYC).", "r²SCAN+rVV10 relaxation in our DFT code (183 atoms): 5,432 s on 60 vCPUs (Intel Xeon).", "r²SCAN+rVV10 single point in our DFT code (183 atoms): 303 s on 60 vCPUs (AMD EPYC).", "r²SCAN+rVV10 single points on the whole and its two parts in our DFT code (183 atoms): 1,588 s on 60 vCPUs (Intel Xeon).", "single point in r²SCAN+rVV10, in our DFT code (126 atoms): 150 s on 32 vCPUs (AMD EPYC)."]}